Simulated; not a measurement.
{"formula": "ZnCo(PO4)(OH)", "space_group": "P-1", "property": "band gap", "method": {"name": "HSE06, without phonons or spin–orbit coupling", "program": "dft", "known_error": "In our tests on 44 magnetic insulators of 3d metals, HSE06 missed the measured gap, mostly an edge of absorption, by 0.7 eV on average, and was usually too wide."}, "notes": ["Whether the gap is direct is judged in the zone of the magnetic cell, which is twice as large as the crystal's primitive cell and folds its bands.", "Excitations within a partly filled d shell can absorb light far below this gap.", "The remaining notes are on the crystal's structure and ground state.", "r²SCAN+U can choose the wrong magnetic order, or give one to a crystal that really has none."], "values": {"band_gap_eV": 4.43, "gap_type": "direct", "least_direct_gap_eV": 4.43, "sizes_of_the_largest_moments_within_atomic_spheres_μB": {"Co": 2.65}}, "structure": {"cell": {"a": 5.27, "b": 5.581, "c": 7.371, "alpha": 94.79, "beta": 100.01, "gamma": 92.91}, "sites": [["Zn", "2i", 0.3878, 0.292, 0.3655], ["Co", "1a", 0, 0, 0], ["Co", "1c", 0, 0.5, 0], ["H", "2i", 0.0922, 0.7573, 0.7196], ["P", "2i", 0.4444, 0.2019, 0.7821], ["O", "2i", 0.0523, 0.2742, 0.2179], ["O", "2i", 0.2577, 0.2501, 0.9163], ["O", "2i", 0.2737, 0.774, 0.1168], ["O", "2i", 0.379, 0.9494, 0.6784], ["O", "2i", 0.4122, 0.3902, 0.6356]], "relaxed_in": "r²SCAN+U (U = 2.3 eV on Co)", "starting_structure": "a calculated one from the Materials Project"}, "ground_state": {"method": "r²SCAN+U", "program": "dft", "energy_above_hull_meV_per_atom": 0, "band_gap_eV": 3.58, "magnetic_order": "antiferromagnetic"}, "run_times": {"this_property": ["HSE06 single point with band energies (36 atoms, 18 k-points, bands at 7 k-points, spin-polarised): 2.5 min on 16 vCPUs (AMD EPYC)."]}}